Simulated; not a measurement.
{"formula": "Cs2LiAlSb2", "space_group": "Ibam", "property": "band gap", "method": {"name": "HSE06, without phonons or spin–orbit coupling, but for the values that name the coupling", "program": "dft", "known_error": "In our tests on 150 semiconductors to which it gave 1 to 4 eV, HSE06 missed the measured gap by 0.3 eV on average, and was up to about 1 eV too narrow in ionic ones."}, "notes": ["The change that spin–orbit coupling makes to the gap is from HSE06 made self-consistent with it.", "In our tests on 16 gaps under 4 eV, HSE06 with the coupling was 0.2 eV narrower than measured on average, and it can be 1 eV narrower in an ionic crystal.", "Coordinates of k are in the reciprocal axes of the conventional cell."], "values": {"band_gap_eV": 1.61, "gap_type": "indirect", "valence_top_at": "zone-boundary point k = (0, 1, 0)", "conduction_bottom_at": "Γ", "least_direct_gap_eV": 1.68, "least_direct_gap_at": "Γ", "band_gap_with_spin_orbit_eV": 1.4, "least_direct_gap_with_spin_orbit_eV": 1.48}, "structure": {"cell": {"a": 6.941, "b": 17.144, "c": 6.878}, "sites": [["Cs", "8j", 0.2301, 0.1743, 0], ["Li", "4a", 0, 0, 0.25], ["Al", "4b", 0.5, 0, 0.25], ["Sb", "8j", 0.2242, 0.4152, 0]], "relaxed_in": "r²SCAN+rVV10", "starting_structure": "a calculated one from the Open Quantum Materials Database"}, "ground_state": {"method": "r²SCAN+rVV10", "program": "dft", "energy_above_hull_meV_per_atom": 0, "band_gap_eV": 1.33, "band_gap_with_spin_orbit_eV": 1.15, "magnetic_order": "none"}, "run_times": {"this_property": ["HSE06 single point with band energies (12 atoms, 48 k-points, bands at 5 k-points): 37 s on 32 vCPUs (Intel Xeon).", "HSE06 single point with band energies (12 atoms, 9 k-points, bands at 1 k-point): 11 s on 16 vCPUs (Intel Xeon).", "HSE06+SOC single point with band energies (12 atoms, 9 k-points, bands at 1 k-point): 63 s on 16 vCPUs (Intel Xeon).", "Together these used 39 vCPU-minutes."]}}